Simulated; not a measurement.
{"formula": "ScAsO4", "space_group": "I4_1/amd", "property": "point defect", "of": {"defect": "As on Sc's site"}, "method": {"name": "HSE06 supercell at one k-point, with the atoms held where r²SCAN left them after a search in PBEsol, and corrected for its size", "program": "VASP 6.6.1, with our DFT code for the band gap and the permittivities, and pydefect 0.10.1 for the correction", "known_error": "This sort of defect wasn't checked systematically, but donors' levels deeper than 0.1 eV were 0.3 eV from measured ones on average, and anion vacancies' 0.5 eV."}, "notes": ["Charges from +2 to 0 were calculated, in a supercell of 72 atoms whose images lie 9.5 Å apart. There, at one mean-value k-point, away from Γ, VASP relaxed twelve defect structures with PBEsol, and then, with r²SCAN, the best at each charge that the defect held. A relaxation stops, often at its first step in the second functional, once it is predicted to gain under 4 meV more in the first or 8 meV in the second, and that gain is counted. One that runs out of steps may have up to 50 meV left. The size correction (after Kumagai and Oba) uses a static permittivity of 11.9 to 14.4 by axis.", "Only the nearest neighbours are listed, so longer bonds may be left out.", "The remaining notes are on the crystal's structure and ground state.", "The gap in r²SCAN is typically 20 to 30% too narrow, by our tests."], "caution": "Some of these results are doubtful; see the notes after them.", "structure": {"origin_choice": 2, "cell": {"a": 6.725, "c": 6.119}, "sites": [["Sc", "4a", 0, 0.75, 0.125], ["As", "4b", 0, 0.25, 0.375], ["O", "16h", 0, 0.0631, 0.1918]], "relaxed_in": "r²SCAN", "starting_structure": "a calculated one from the Materials Project"}, "values": {"host_band_gap_eV": 6.0, "stable_charges": [2, 0], "further_charges_may_be_stable": true, "transition_levels": [{"charges": "+2/0", "above_valence_band_eV": 1.37, "below_conduction_band_eV": 4.63}]}, "ground_state": {"method": "r²SCAN", "program": "our DFT code", "energy_above_hull_meV_per_atom": 0, "magnetic_order": "none"}, "notes_on_the_results": {"notes": ["VASP then ran HSE06 on three of the defect's structures and on the perfect cell, with the atoms held. Those are the states that were stable in r²SCAN or might become so, and the hybrid hasn't tested any other charge. The valence-band top is the perfect cell's highest level, moved by r²SCAN's step from its k-point to the true top, and the gap of 6.0 eV is HSE06's by our DFT code.", "As the Fermi level rises through the gap, the defect's charge goes from +2 to 0. (+2/0) lies 1.37 eV above the valence-band top and 4.63 eV below the conduction-band bottom. It takes more than one electron at once, but there the charge +1 lies 0.03 eV higher, so near that a negative U isn't shown. No negative state was found to be stable in the gap.", "Counting from the valence-band top, the study from r²SCAN's energies, in the same gap, has (+2/+1) at 1.36 eV; (+1/0) at 1.51 eV.", "At a charge of +2, it has 6 O at 1.88 to 2.00 Å, where Sc had 8 O at 2.15 to 2.31 Å (of which 2 O are now 2.57 to 2.61 Å away), and lies 0.3 Å off the site. At a charge of 0, it has 8 O at 2.15 to 2.36 Å, where Sc had 8 O at 2.15 to 2.31 Å.", "No run was made at a negative charge, since the search stops where PBEsol shows no level of the defect's own for more electrons, so such a state isn't ruled out.", "HSE06 often makes so wide a gap too narrow, by a few tenths of an eV or, in the widest, by over 2 eV, so levels may lie further from one edge or both than is given, and one just inside the true gap may be missed."]}, "run_times": {"this_property": ["Our DFT code, r²SCAN single point (12 atoms, 4×4×4 k-mesh): 9 s on 4 vCPUs (Intel Xeon Platinum 8488C).", "Our DFT code, HSE06 single point with band energies (12 atoms, 32 k-points, bands at 1 k-point): 15 s on 16 vCPUs (AMD EPYC).", "Our DFT code, r²SCAN single point with band energies (12 atoms, 5×5×5 k-mesh, bands at 4 k-points): 7 s on 4 vCPUs (AMD EPYC).", "Our DFT code, r²SCAN DFPT Γ-point phonons, permittivity and Born charges with their ground state (12 atoms, 4×4×4 k-mesh, further k-points of its own for the field's response): 42 s on 4 vCPUs (Intel Xeon 6975P-C).", "pydefect, finite-size charge corrections, 11 runs: 2 s each on 4 vCPUs, summing to 22 s.", "Its runs, timed or not, include those on the perfect crystal, and the semilocal search for the defect's structures."]}}